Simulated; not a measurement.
{"formula": "LaMg8Ag4", "space_group": "I4/mmm", "property": "orbital make-up of the electronic states", "method": {"name": "r²SCAN, with Löwdin's projections of the states", "program": "our DFT code", "known_error": "In our tests on 61 crystals, our DFT code and VASP agreed within 0.05 eV on a centre and 1 point on a share nine times in ten, but another choice of orbitals often changes a share by 10 to 60% of itself, and typically moves a centre by 0.1 eV, or by 0.3 for an early metal's d and 0.7 for a metal's p."}, "notes": ["Our DFT code projects the states on free atoms' orbitals, made orthogonal by Löwdin's method, and our own script averages over energy, so counts and shares are approximate.", "A shell's centre is the mean energy of the middle 80% of its filled states, over all its element's atoms, and its marks are the means around their 10% and 90% points. Its count includes its share of the bonds, so a formally empty shell has one too.", "Energies are from the Fermi level, and states are counted down to −12 eV, or −17 for La 5d. A shell may have gaps between its marks, so its centre is a mean and needn't be a level. Weight in a distant band can pull a mark far out, and the centre too.", "Densities of states are of both spins, and are converged to about 5%, except beside narrow peaks and in dips. Those at the Fermi level are averaged over about 0.1 eV, so beside a steep edge they take in its tail.", "The d shell of La is wide enough to take in part of the neighbours' states, so its weight in the filled states and at the Fermi level can be too high.", "The f shell of La is empty in the free atom, so its count is mixed in from other states, and its weight in the filled states and at the Fermi level depends much on the projection."], "caution": "Some of these results are doubtful; see the notes after them.", "values": {"filled_shells": {"La 5d": {"electrons_per_atom": 3.1, "centre_eV": -1.24, "lower_mark_eV": -4.3, "upper_mark_eV": -0.2}, "La 4f": {"electrons_per_atom": 0.1, "centre_eV": -1.11, "lower_mark_eV": -4.3, "upper_mark_eV": -0.1}, "Ag 4d": {"electrons_per_atom": 9.9, "centre_eV": -5.18, "lower_mark_eV": -5.9, "upper_mark_eV": -4.4}}, "states_at_the_fermi_level_per_eV_per_atom": 0.54, "mean_states_per_eV_per_atom_in_ranges_from_the_fermi_level": {"−1.5 to 0 eV": 0.44, "−0.3 to 0 eV": 0.54, "0 to 0.3 eV": 0.54, "0 to 1.5 eV": 0.37}, "shares_at_the_fermi_level_percent": {"La 5d": 29, "Ag 4d": 3, "La 4f": 2, "the rest": 67}, "states_at_the_fermi_level_per_eV_per_atom_of_its_element": {"La 5d": 2.04, "La 4f": 0.12, "Ag 4d": 0.048}}, "structure": {"cell": {"a": 9.9, "c": 5.616}, "sites": [["La", "2a", 0, 0, 0], ["Mg", "8i", 0.3459, 0, 0], ["Mg", "8j", 0.2828, 0.5, 0], ["Ag", "8f", 0.25, 0.25, 0.25]], "relaxed_in": "r²SCAN", "starting_structure": "a calculated one from the Alexandria database"}, "ground_state": {"method": "r²SCAN", "program": "our DFT code", "energy_above_hull_meV_per_atom": 2, "magnetic_order": "none"}, "notes_on_the_results": {"notes": ["Within 1.5 eV of the Fermi level the density of states, per eV and atom and averaged over about 0.1 eV, is highest (0.57) at +0.05 eV. Within 1.5 eV of the Fermi level it is lowest (0.29) at +0.60 eV.", "The rest of the states lies in shells that aren't named, such as most elements' outer s, or in no orbital, as between the atoms. At the Fermi level it is so large that the named shells are a poor description. Most metals' empty p shells aren't projected on, so their neighbours' counts and shares take in part of that weight."]}, "run_times": {"this_property": ["Our DFT code, r²SCAN single point with density of states (13 atoms, 7×7×7 k-mesh, 14×14×14 k-mesh for the density of states): 33 s on 16 vCPUs (AMD EPYC)."]}}